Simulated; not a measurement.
{"formula": "PdPt2B", "space_group": "Imma", "property": "plasma frequency and Fermi velocity", "method": {"name": "r²SCAN", "program": "The DFT code and BoltzTraP2 26.3.1", "known_error": "In our tests on 28 metals, its plasma frequencies missed the measured ones by 13% in the median and were mostly too high, most of all in the magnets Fe and FeSn, at 1.7 and 2.6 times the measured."}, "notes": ["BoltzTraP2 interpolated the bands from 2158 irreducible k-points. The sums over the Fermi surface are at 300 K, without spin–orbit coupling. The plasma frequency is Drude's, unscreened. All electrons are taken to have one mean free path λ, which isn't calculated. Correlations that make electrons heavier are left out."], "values": {"plasma_frequency_eV": 4.95, "rms_fermi_velocity_1e5_m_per_s": 4.74, "resistivity_times_mean_free_path_1e-16_ohm_m2": 10.3, "lowest_plasma_frequency_eV": 4.32, "highest_plasma_frequency_eV": 5.35, "resistivity_times_mean_free_path_along_best_axis_1e-16_ohm_m2": 9.18, "resistivity_times_mean_free_path_along_worst_axis_1e-16_ohm_m2": 13.8}, "structure": {"cell": {"a": 5.533, "b": 7.665, "c": 5.104}, "sites": [["Pd", "4e", 0, 0.25, 0.1913], ["Pt", "8g", 0.25, 0.5675, 0.25], ["B", "4e", 0, 0.25, 0.5912]], "relaxed_in": "r²SCAN", "starting_structure": "a calculated one, made by putting other elements into a structure from the Materials Project or the Crystallography Open Database and relaxing it with the learned potential PET-OMat"}, "ground_state": {"method": "r²SCAN", "program": "dft", "energy_above_hull_meV_per_atom": 45, "magnetic_order": "none"}, "notes_on_the_results": {"notes": ["The plasma frequency is 5.35 eV along a, 5.11 along b and 4.32 along c, with a root mean square of 4.95. On their own k-mesh, these sums have 0.57 states per eV and atom at the Fermi level.", "The resistivity times λ is 9.18 × 10⁻¹⁶ Ω m² along a, 9.20 along b and 13.8 along c, with a harmonic mean of 10.3.", "The remaining notes are on the crystal's structure and ground state.", "Another structure of this formula, one from OQMD in space group Pnma, lies 40 meV per atom below the crystal."]}, "run_times": {"this_property": ["r²SCAN single point with band energies (8 atoms, 432 k-points, bands at 125 k-points): 13 s on 4 vCPUs (AMD EPYC).", "r²SCAN single point with band energies, 7 runs (8 atoms, 432 k-points): from 15 s (bands at 320 k-points) to 24 s (bands at 1,079 k-points) on 16 vCPUs (Intel Xeon), summing to 2.3 min.", "BoltzTraP2, band interpolation and Boltzmann transport, 4 runs (8 atoms, 6 bands): from 7 s (125 irreducible k-points) to 38 s (2,158 irreducible k-points) on 4 vCPUs (AMD EPYC), summing to 61 s.", "Together these used 41 vCPU-minutes."]}}